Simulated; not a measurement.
{"formula": "Ti3GaB4", "space_group": "Pmmm", "property": "relaxed structure and formation energy", "method": {"name": "r²SCAN", "program": "dft", "known_error": "On alloys and other crystals with few anions or none in our tests, it missed measured formation enthalpies by 0.05 eV per atom and volumes by 1.5% on average. Its competing phases and elements may have used any of our builds. Put on one zero, their energies agreed within 0.13 meV per atom in nine of ten, but about one magnetic run in fifty ended in another state."}, "notes": ["A learned potential took the relaxation's first steps, and DFT finished it. No distortion of lower symmetry was looked for, except any that an order of spins or orbitals brings, so the crystal may be unstable against one.", "The hull is built from a list of measured and predicted phases of these elements, in the same method. Most of those were relaxed by a learned potential and then loosely by DFT, which in a few left the potential's cell as it was.", "In our tests the cohesive energies of 22 transition metals missed by 0.4 eV per atom on average, and a compound carries its elements' errors in proportion.", "The states at the Fermi level are averaged over about 0.1 eV.", "A label such as Ti1 counts that element's sites, in the structure's order.", "Our list of phases has no other structure of this formula, so none was compared."], "values": {"formation_energy_eV_per_atom": -0.901, "energy_above_hull_meV_per_atom": 67, "cohesive_energy_eV_per_atom": 6.11, "band_gap_eV": 0.0, "states_at_fermi_level_per_eV_per_atom": 0.29, "unenhanced_sommerfeld_coefficient_mJ_per_K2_per_mol_of_atoms": 0.68, "density_g_per_cm3": 5.24, "volume_Å3_per_atom": 10.16, "magnetic_order": "none", "dimensions_of_bonding": 3, "is_polar": false, "nearest_neighbours_Å": {"B–B": 1.74, "Ga–B": 2.31, "Ti–B": 2.31}, "neighbours": {"Ti1": "12 B at 2.41 Å and 8 Ti (4 at 2.93, 2 at 3.03 and 2 at 3.30 Å)", "Ti2": "6 B (2 at 2.31 and 4 at 2.36 Å), 4 Ga at 2.73 Å and 7 Ti at 2.93 to 3.30 Å", "Ga": "2 B at 2.31 Å (180° apart) and 8 Ti at 2.73 Å", "B1": "2 B at 1.74 Å (121° apart), 1 Ga at 2.31 Å and 6 Ti (4 at 2.36 and 2 at 2.41 Å)", "B2": "3 B (2 at 1.74 and 1 at 1.78 Å) and 6 Ti (2 at 2.31 and 4 at 2.41 Å)"}, "shortest_distances_of_other_pairs_Å": {"Ga–Ga": 3.03}, "lowest_mixture_of_other_formulas": [{"formula": "TiB2", "space_group": "P6/mmm", "share_of_atoms": 0.75, "formation_energy_eV_per_atom": -1.115, "structure_is_from": "the Materials Project"}, {"formula": "TiGa", "space_group": "P4/mmm", "share_of_atoms": 0.25, "formation_energy_eV_per_atom": -0.527, "structure_is_from": "the Materials Project"}], "energy_above_that_mixture_meV_per_atom": 67}, "structure": {"cell": {"a": 3.029, "b": 3.3, "c": 8.134}, "sites": [["Ti", "1a", 0, 0, 0], ["Ti", "2s", 0.5, 0, 0.3084], ["Ga", "1g", 0, 0.5, 0.5], ["B", "2r", 0, 0.5, 0.2154], ["B", "2t", 0.5, 0.5, 0.1094]], "relaxed_in": "r²SCAN", "before_relaxation": {"source": "a calculated one from the Open Quantum Materials Database", "space_group": "Pmmm", "cell": {"a": 3.038, "b": 3.292, "c": 8.198}, "sites": [["Ti", "1a", 0, 0, 0], ["Ti", "2s", 0.5, 0, 0.3072], ["Ga", "1g", 0, 0.5, 0.5], ["B", "2r", 0, 0.5, 0.2138], ["B", "2t", 0.5, 0.5, 0.1086]]}}, "notes_on_the_results": {"notes": ["The formation energy is relative to ω-Ti (lower in r²SCAN than its usual form), α-Ga and α-rhombohedral B.", "No lower state came from starting with parallel or opposed spins."]}, "run_times": {"relaxation_and_ground_state": ["The learned potential PET-MAD, first guess at the structure, which DFT may not use (8 atoms): 15 s on 4 vCPUs (AMD EPYC).", "r²SCAN single point, 9 runs (8 atoms): from 7 s (384 k-points, light settings) to 18 s (384 k-points, spin-polarised, light settings) on 4 vCPUs (AMD EPYC), summing to 1.8 min.", "r²SCAN single point, 4 runs (16 atoms, spin-polarised, light settings): from 7 s to 10 s (both of those: 240 k-points) on 16 vCPUs (AMD EPYC), summing to 33 s.", "r²SCAN relaxation (8 atoms, 432 k-points, 6 steps): 8 s on 16 vCPUs (AMD EPYC).", "r²SCAN single point with band energies (8 atoms, 528 k-points, bands at 440 k-points): 6 s on 16 vCPUs (AMD EPYC).", "Together these used 21 vCPU-minutes."]}}